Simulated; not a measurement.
{"film": "amorphous Ga₂O₃", "defect": "one H in an oxygen vacancy", "method": "Plane-wave PAW DFT in VASP 6.6.1, with the potentials In_d, Ga_d_GW, Zn, O and H, at 450 eV, in a periodic amorphous cell of about 72 metal atoms, made self-consistent at the one k-point (¼, ¼, ¼). Each run begins with a rough one in PBEsol, which in a charged cell gives a BRMIX warning, as it starts from neutral atoms. Every run is a single point at a structure that r²SCAN relaxed in our DFT code, in a cell that a learned potential had quenched. A defect's structure is a minimum from a search about one site. It needn't be the lowest there, nor its charge the stable one. The cell has one defect for about 100 O, and a uniform background cancels any charge. Its O are matched to the perfect film's by the least movement, which also names any vacant site, and a distance from the defect is from the nearest of that site and its H. r²SCAN and LAK are meta-GGAs, and HSE06 is a screened hybrid. A quadrupole coupling, as NMR sees it, is C_Q = eQV_zz/h, where V_zz is the largest principal value in size of the electric field gradient at the nucleus, with the atoms at rest and no spin. η is that tensor's asymmetry, from 0 to 1, and near 1 the sign of C_Q means little. Q is 2.85783 for ²H, −25.58 for ¹⁷O, 772 for ¹¹⁵In, 107 for ⁷¹Ga and 122 for ⁶⁷Zn, in mb (Pyykkö, Mol. Phys. 116, 1328, 2018), the last good to 8%. The cores are frozen, so their polarisation is left out. The atoms described are any H, any hydroxyl's O, the nearest metal to any H on metal and, where electrons are trapped, the nearby metal or pair of metals whose spheres gain most s electrons in r²SCAN. Beside an H, those must also match the metals that hold the electrons in our DFT code. If that leaves no O or no metal, the most changed one is added, which is that within 4 Å whose 1s level the defect moves most, up or down. In, Ga and Zn count as bonded to O within 2.65, 2.35 and 2.5 Å, and to H within 2.45, 2.2 and 2.25, and H to O within 1.3.", "film's_making": "The film is modelled by 8 cubic, periodic and stoichiometric cells of 180 atoms, with no surface and no hydrogen of their own. A learned potential cooled each from a melt, at 10 K/ps from 1,900 to 700 K, at no pressure. r²SCAN relaxed the cells to zero pressure, though a cube keeps a shear stress of about 1 GPa, and aged them: it put a vacancy (neutral, and +2) or a proton at each O, or a hydride beside each metal atom, relaxed, undid that and relaxed again, and kept any form that was over 0.04 eV lower with no O–O or metal–metal bond. A wider search can still find lower ones. A sputtered or ALD film isn't made so, and its structure may differ.", "known_errors": "Against PySCF's r²SCAN with all electrons in 11 small molecules, the gradients at In, Ga and Zn were on average 10 to 12% too small with the usual potentials, and 2 to 4% with semicore ones, which free the next s and p shells. With either they were about 4% too small at O, and 3% too large at H. In four cells of amorphous InGaZnO₄, semicore potentials raised In's by 10%, Ga's by 9% and Zn's by 4%. No value here is corrected for that. In five defects' cells with the usual potentials, a cutoff of 600 eV or four k-points moved an element's in r²SCAN by under 1% on average. No larger cell was tried, and no second code has repeated a film.", "lab_check": "Against seven measured couplings of Zn, Ga and O in crystalline oxides and hydroxides, r²SCAN's median miss was 20%, which misses our bar of 15%, LAK's 20% and HSE06's 18%. r²SCAN's were 20 to 26% too small at three Ga, 43% at the one Zn, and up to 17% too large at three O. With semicore potentials, which we tried afterwards, its median miss was 18%. We found none at In or H, or in a film.", "series": "Quadrupole couplings: single H atoms in oxygen vacancies in amorphous Ga₂O₃", "cell": {"name": "cell 8, site 83", "atoms_with_no_defect": "Ga72 O108", "side_Å": 12.96, "film's_density_g/cm³": 5.26}, "charge": "+1", "hydrogen_is": "H on metal", "metals_about_the_vacant_site_in_the_perfect_film": "Ga3", "atoms_within_4_Å_of_the_defect_or_described_below,_by_their_numbers_in_this_cell,_xyz_in_Å": "the vacant site: -0.40 -0.32 0.23; H 179: 0.00 0.00 0.00; Ga 10: 0.41 0.54 1.64; Ga 55: 0.61 -0.07 -1.67; O 159: -0.67 -0.92 2.32; Ga 59: -1.53 -2.05 1.14; O 148: 1.79 -1.43 -1.16; O 162: 2.27 0.45 1.17; O 100: -0.82 1.95 1.62; O 81: -0.22 -2.99 0.22; O 173: -0.08 1.59 -2.18; O 142: -0.92 -0.77 -2.56; O 146: -3.07 -1.22 0.57; Ga 23: 1.62 -2.67 0.19; O 161: 2.38 1.51 -1.50; Ga 4: -2.54 2.47 0.93; Ga 67: -1.72 1.08 -2.98; O 93: -3.15 0.87 -1.78; Ga 19: -3.77 -0.67 -1.12; Ga 22: 3.40 1.45 0.12; O 83: 1.38 0.32 3.48; Ga 58: 1.20 3.00 -1.97; O 129: 2.62 -2.37 1.68; O 170: 1.83 -0.30 -3.49; Ga 71: -1.41 -0.96 4.01; Ga 61: 2.77 -0.76 2.75", "nuclei": [{"nucleus": "²H of atom 179", "is": "an H on metal", "neighbours_(and_how_many_O_each_metal_has)": "Ga at 1.78 Å (4 O), Ga at 1.78 Å (4 O); nearest O at 2.57 and 2.58 Å", "C_Q_MHz": {"r²SCAN": 0.065, "LAK": 0.068, "HSE06": 0.068}, "η": {"r²SCAN": 0.18, "LAK": 0.18, "HSE06": 0.18}}, {"nucleus": "¹⁷O of atom 159", "is": "the most changed O within 4 Å", "neighbours_(and_how_many_O_each_metal_has)": "Ga at 1.85 Å (4 O), Ga at 1.85 Å (4 O), Ga at 1.94 Å (4 O)", "from_the_defect_Å": 2.19, "in_the_perfect_film": "Ga at 1.79 Å (4 O), Ga at 1.86 Å (5 O), Ga at 1.95 Å (5 O)", "moved_from_there_Å": 0.24, "in_the_perfect_film_in_r²SCAN": {"C_Q_MHz": 5.07, "η": 0.3}, "C_Q_MHz": {"r²SCAN": 6.25, "LAK": 5.82, "HSE06": 6.46}, "η": {"r²SCAN": 0.14, "LAK": 0.15, "HSE06": 0.13}}, {"nucleus": "⁷¹Ga of atom 10", "is": "the nearest metal to an H on metal", "neighbours": "O at 1.87, 1.92, 1.94 and 2.09 Å; H at 1.78 Å; nearest metal Ga at 2.91 Å", "from_the_defect_Å": 1.78, "in_the_perfect_film": "O at 1.87, 1.91, 1.95, 1.96 and 2.04 Å; nearest metal Ga at 2.87 Å", "moved_from_there_Å": 0.13, "in_the_perfect_film_in_r²SCAN": {"C_Q_MHz": 8.1, "η": 0.96}, "C_Q_MHz": {"r²SCAN": -15.3, "LAK": -15.3, "HSE06": -16.1}, "η": {"r²SCAN": 0.4, "LAK": 0.4, "HSE06": 0.4}}], "other_atoms_within_4_Å": {"columns": "the atom (and its neighbours), its distance from the defect in Å, C_Q in MHz in the perfect film in r²SCAN, the same here in r²SCAN, LAK and HSE06, and η here in r²SCAN", "rows": ["Ga 55 (4 O and 1 H, was 4 O) 1.78 20.1 -26.4 -26.7 -27.6 0.35", "Ga 59 (4 O, was 5 O) 2.27 9.4 18.4 18.3 18.8 0.62", "O 148 (Ga3) 2.57 5.14 5.58 5.22 5.80 0.29", "O 162 (Ga3) 2.59 6.12 6.34 6.03 6.49 0.64", "O 100 (Ga3) 2.66 5.86 6.13 5.68 6.37 0.74", "O 81 (Ga3) 2.67 5.40 5.74 5.39 5.92 0.12", "O 173 (Ga3) 2.70 5.13 4.68 4.33 4.92 0.35", "O 142 (Ga3) 2.83 4.92 5.23 4.92 5.41 0.65", "O 146 (Ga3) 2.84 6.38 6.42 5.97 6.63 0.31", "Ga 23 (4 O) 3.10 -12.1 -12.2 -12.2 -12.8 0.73", "O 161 (Ga3) 3.19 5.56 3.80 3.67 3.88 0.34", "Ga 4 (4 O) 3.59 18.4 19.1 19.1 20.0 0.73", "Ga 67 (5 O) 3.61 9.2 6.0 -6.0 6.2 0.96", "O 93 (Ga3) 3.61 4.98 4.83 4.47 5.03 0.56", "Ga 19 (4 O) 3.65 19.3 16.0 16.0 16.6 0.98", "Ga 22 (4 O) 3.70 -10.5 -13.0 -13.0 -13.5 0.93", "O 83 (Ga3) 3.76 5.35 5.05 4.77 5.15 0.36", "Ga 58 (5 O) 3.79 12.5 11.7 11.8 12.1 0.57", "O 129 (Ga3) 3.92 5.35 5.49 5.04 5.71 0.67", "O 170 (Ga4, was Ga3) 3.95 5.05 -2.31 -2.18 -2.43 0.92", "Ga 71 (4 O) 3.97 25.5 22.3 22.2 23.0 0.85", "Ga 61 (5 O) 3.98 12.2 12.5 12.5 12.8 0.98"]}, "run_times": ["r²SCAN ground state, with core levels and field gradients, in VASP, 2 runs (180 atoms): 644 to 736 s each on 16 vCPUs (AMD EPYC).", "LAK ground state, with core levels and field gradients, in VASP (180 atoms): 418 s on 16 vCPUs (AMD EPYC).", "HSE06 ground state, with core levels and field gradients, in VASP (180 atoms): 2,923 s on 16 vCPUs (AMD EPYC)."]}